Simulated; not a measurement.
{"formula": "La3NiSi2", "space_group": "Pnma", "property": "relaxed structure and formation energy", "method": {"name": "r²SCAN", "program": "dft", "known_error": "On alloys and other crystals with few anions or none in our tests, it missed measured formation enthalpies by 0.05 eV per atom and volumes by 1.5% on average. Its competing phases and elements may have used any of our builds. Put on one zero, their energies agreed within 0.13 meV per atom in nine of ten, but about one magnetic run in fifty ended in another state."}, "notes": ["A learned potential took the relaxation's first steps, and DFT finished it. No distortion of lower symmetry was looked for, except any that an order of spins or orbitals brings, so the crystal may be unstable against one.", "In our tests the cohesive energies of 22 transition metals missed by 0.4 eV per atom on average, and a compound carries its elements' errors in proportion.", "The states at the Fermi level are averaged over about 0.1 eV.", "A label such as La1 counts that element's sites, in the structure's order.", "The formation energy is relative to double hcp La, ferromagnetic fcc Ni and diamond Si.", "Our list of phases has no other structure of this formula, so none was compared."], "structure": {"cell": {"a": 12.012, "b": 4.31, "c": 11.905}, "sites": [["La", "4c", 0.0634, 0.25, 0.1236], ["La", "4c", 0.2128, 0.25, 0.8018], ["La", "4c", 0.3861, 0.25, 0.0551], ["Ni", "4c", 0.1282, 0.25, 0.3628], ["Si", "4c", 0.2954, 0.25, 0.4886], ["Si", "4c", 0.4666, 0.25, 0.8117]], "relaxed_in": "r²SCAN", "before_relaxation": {"source": "a calculated one from the Alexandria database", "space_group": "Pnma", "cell": {"a": 11.949, "b": 4.313, "c": 11.809}, "sites": [["La", "4c", 0.0599, 0.25, 0.1223], ["La", "4c", 0.2126, 0.25, 0.8032], ["La", "4c", 0.3847, 0.25, 0.0567], ["Ni", "4c", 0.1276, 0.25, 0.3639], ["Si", "4c", 0.2973, 0.25, 0.4905], ["Si", "4c", 0.4686, 0.25, 0.8122]]}}, "values": {"formation_energy_eV_per_atom": -0.702, "energy_above_hull_meV_per_atom": 0, "cohesive_energy_eV_per_atom": 5.0, "band_gap_eV": 0.0, "states_at_fermi_level_per_eV_per_atom": 0.3, "unenhanced_sommerfeld_coefficient_mJ_per_K2_per_mol_of_atoms": 0.71, "density_g_per_cm3": 5.73, "volume_Å3_per_atom": 25.68, "magnetic_order": "antiferromagnetic", "kind_of_order_is_decided_in_this_method": true, "net_moment_μB_per_formula_unit": 0.0, "dimensions_of_bonding": 3, "is_polar": false, "nearest_neighbours_Å": {"Ni–Si": 2.51, "La–Ni": 2.95, "La–Si": 3.05}, "neighbours": {"La1": "1 Ni at 2.95 Å, 5 Si (2 at 3.13, 2 at 3.18 and 1 at 3.48 Å) and 7 La (2 at 3.95, 1 at 3.96 and 4 at 4.05 Å)", "La2": "2 Ni at 2.97 Å, 5 Si (4 at 3.05 to 3.25 and 1 at 3.86 Å) and 3 La (1 at 3.67 and 2 at 3.83 Å)", "La3": "5 Si (1 at 3.05, 2 at 3.17 and 2 at 3.21 Å), 3 Ni (1 at 3.07 and 2 at 3.15 Å) and 6 La at 3.67 to 3.96 Å", "Ni": "3 Si at 2.51 Å and 6 La at 2.95 to 3.15 Å", "Si1": "1 Ni at 2.51 Å and 8 La at 3.10 to 3.86 Å", "Si2": "2 Ni at 2.51 Å (118° apart) and 7 La at 3.05 to 3.25 Å"}, "lowest_mixture_of_other_formulas": [{"formula": "La11Ni4Si6", "space_group": "C2/m", "share_of_atoms": 0.538, "formation_energy_eV_per_atom": -0.636, "structure_is_by_analogy": true}, {"formula": "La4Si3", "space_group": "I-43d", "share_of_atoms": 0.269, "formation_energy_eV_per_atom": -0.762, "structure_is_by_analogy": true}, {"formula": "LaNiSi", "space_group": "P2_13", "share_of_atoms": 0.192, "formation_energy_eV_per_atom": -0.76, "structure_is_from": "Alexandria"}], "energy_above_that_mixture_meV_per_atom": -8}, "notes_on_the_results": {"notes": ["The hull is built from a list of measured and predicted phases of these elements, in the same method. Most of those were relaxed by a learned potential and then loosely by DFT, which in a few left the potential's cell as it was. Unlike the crystal, the competing phases and elements weren't searched for opposed orders of spins that no one atom holds, which could lower some of them.", "The relaxed crystal is itself among the listed phases, one built by analogy with a form of Sm₃NiSi₂.", "Each spin is spread over several atoms or lies between them. The spin density's absolute value adds up to 0.84 μB per formula unit, and the moments within atomic spheres, without their signs, to 0.24. The state that counts as parallel spins has a net moment of 0.82 μB per formula unit. DFT often gives a metal weak moments that the real one lacks, so this one's may not be real."]}, "run_times": {"relaxation_and_ground_state": ["The learned potential PET-OMat, first guess at the structure, which DFT may not use (24 atoms): 8 s on 4 vCPUs (AMD EPYC).", "r²SCAN single point (24 atoms, 20 k-points, spin-polarised): 67 s on 4 vCPUs (AMD EPYC).", "r²SCAN single point, 12 runs: from 12 s (24 atoms, 72 k-points, light settings) to 82 s (48 atoms, 36 k-points, spin-polarised, light settings) on 16 vCPUs (AMD EPYC), summing to 8.3 min.", "r²SCAN relaxation, 2 runs (24 atoms, 84 k-points): 34 s (6 steps) and 98 s (spin-polarised, 7 steps) on 16 vCPUs (AMD EPYC).", "r²SCAN single point, 26 runs (spin-polarised): from 39 s (24 atoms, 48 k-points, light settings) to 9.5 min (48 atoms, 24 k-points, light settings) on 16 vCPUs (Intel Xeon), summing to 62 min.", "r²SCAN single point with band energies (24 atoms, 144 k-points, bands at 74 k-points, spin-polarised): 4.7 min on 16 vCPUs (Intel Xeon).", "Together these used 21 vCPU-hours."]}}